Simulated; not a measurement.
{"step": "O–H → H on another O, sought towards the channel's middle, in a cell of charge +1", "site": "one of the stack's own O atoms", "place": "0.4 Å into the amorphous HfO₂ from interface 1, amorphous In₃GaZn₂O₈ under amorphous HfO₂", "stack": "amorphous HfO₂ on amorphous In₃GaZn₂O₈", "series": ["a proton's hop in amorphous HfO₂, towards the channel's middle, in a stack of amorphous HfO₂ on amorphous In₃GaZn₂O₈, by its depth at interface 1, amorphous In₃GaZn₂O₈ under amorphous HfO₂"], "model": "The clean cell has 260 atoms and is 11.0 × 11.0 Å in the plane. It repeats 14 Å of amorphous In₃GaZn₂O₈ and 12 Å of amorphous HfO₂, with no vacuum. The periodic stack has 14 Å of amorphous In₃GaZn₂O₈ and 12 Å of amorphous HfO₂, with two abrupt interfaces and no hydrogen. Both glasses were melted and quenched together, with walls to keep their cations from mixing, on the learned potential NEP89, and then annealed on the learned potential PET-MAD, while a restraint kept the layers from polarising along the normal. This one was chosen from 8 that r²SCAN relaxed, by their energies, gaps, built-in fields and odd coordinations. It was quenched as InGaZnO₄, and In then replaced half of the Ga, evenly in depth and on the sites with more neighbours. r²SCAN aged it by keeping whichever of 812 local disturbances lowered it, and relaxed its atoms and its period at a fixed area. The glass rearranged on that replacement, with atoms moving by up to 2.3 Å, so a site may have other neighbours than in the InGaZnO₄ stack. The disorder of so small a cell leaves a built-in field of about 0.4 V/nm in the amorphous In₃GaZn₂O₈, in r²SCAN. It is one model of many possible local structures.", "method": "Plane-wave PAW DFT in our DFT code, with waves that fade out about a cutoff of 510 eV and end at 561, the one k-point (¼, ¼, ¼) and 0.01 eV of Gaussian smearing. A model of springs sketched routes for this step, with its possible partners and the sides from which they meet. A learned potential followed those, and proposed 2 routes. The meta-GGA r²SCAN took a single point at each one's top, and relaxed the ends of the lowest 1, with all atoms free in a fixed lattice. It ran a climbing-image nudged elastic band of five inner images on 1 of them. The screened hybrid HSE06 then relaxed that route's ends and band again. The values in the double range-separated hybrid HISS are single points on HSE06's structures. A charge's periodic images are removed by this study's own solution of Komsa and Pasquarello's model for layered dielectrics. A band edge is the bulk's in the same functional, lined up by the potential in its layer. Every functional's start, top and end were solved with a search for lower electronic states. This is one step at one site of one model, and another mechanism can be lower. The energies have no vibrations, tunnelling or temperature.", "known_errors": "Against 10 measured activation energies of H₂'s reaction with dangling bonds and of the H's loss, with zero-point terms, HSE06 was 0.35 eV off on average (16% of their size). That missed our marks, but beat predicting no change between like cases. The others' mean misses were: HISS 0.36 eV (17%), r²SCAN 0.39 eV (18%). At the Si and Ge of a channel, its barriers counted from H₂ in the gas were on average 0.33 eV too low (21%), and its energies to free an H atom 0.48 eV too high (18%). Some of the measured barriers count from H₂ dissolved in the oxide, which could move that first error by 0.1 eV (6%) either way. Those are all in Si, SiGe, SiC or SiO₂, and no other material's, passivant's or step's energy was checked. In 162 cases drawn at random, a wider search from another seed found a top over 0.1 eV lower in r²SCAN for 11, by up to 1.05 eV (65% of its barrier). In 124 cases, VASP's r²SCAN barrier on the same structures differed by 0.01 eV on average (0.9%).", "notes": ["In HSE06 and r²SCAN the start lies under 0.03 eV below the top, and so is hardly a minimum.", "The two paths differ in whether In5–O260, In9–O250, Ga20–O218, In5–O191 and In9–O218 change, so some of the functionals' spread may come from that."], "conventions": "The reaction energy is the end's less the start's. Each is this route's own local minimum, with the reactants or the products side by side, and their lowest form can lie well under it. Atoms keep their numbers in the clean stack, but for added ones and the site's own H, which follow those, and z runs across the layers. Each near atom is given in one periodic image, so a bond may cross the cell's edge. An IAO charge is an atom's charge in our DFT code's intrinsic atomic orbitals. This thin cell's gap is wider than the bulk's, so it can hold a carrier on atoms that it would leave in a thick layer.", "bonds_in_HSE06": {"broken": ["Ga19–O76", "Hf144–O195", "O182–H261"], "formed": ["In5–O195", "O129–Hf159", "Hf171–O182", "O250–H261"]}, "barrier_eV": {"HSE06": 0.0, "HISS": 0.01, "r²SCAN": 0.01}, "reverse_barrier_eV": {"HSE06": 0.37, "HISS": 0.44, "r²SCAN": 0.36}, "reaction_energy_eV": {"HSE06": -0.36, "HISS": -0.42, "r²SCAN": -0.34}, "agreement_of_the_functionals": {"spread_of_the_barrier": "0.01 eV, where HSE06's barrier is 0.00 eV", "all_give_the_reaction_energy_one_sign": true}, "paths": {"HSE06": {"distance_along_it_angstrom": [0.0, 0.24, 0.76, 1.13, 1.75, 2.29, 2.87], "uncorrected_energy_eV": [0.0, 0.0, -0.3, -0.3, -0.31, -0.33, -0.36], "lengths_angstrom": {"In5–O195": [3.23, 3.17, 3.14, 2.97, 2.41, 2.39, 2.38], "Ga19–O76": [2.18, 2.18, 2.16, 2.21, 2.28, 2.45, 2.64], "O129–Hf159": [3.34, 3.33, 3.23, 3.12, 3.04, 2.9, 2.7], "Hf144–O195": [2.38, 2.39, 2.39, 2.49, 2.97, 3.01, 3.04], "Hf171–O182": [3.51, 3.52, 3.34, 3.2, 3.05, 2.78, 2.58], "O182–H261": [1.03, 1.09, 1.67, 1.78, 1.92, 2.34, 2.66], "O250–H261": [1.53, 1.37, 0.99, 0.98, 0.97, 0.97, 0.98]}}, "r²SCAN": {"distance_along_it_angstrom": [0.0, 0.46, 0.99, 1.49, 2.52, 3.5, 3.99], "uncorrected_energy_eV": [0.0, 0.01, -0.27, -0.27, -0.3, -0.32, -0.35], "lengths_angstrom": {"In5–O191": [2.58, 2.45, 2.4, 2.3, 2.55, 2.24, 2.24], "In5–O195": [3.46, 3.34, 3.31, 3.13, 3.32, 2.54, 2.42], "In5–O260": [2.36, 2.53, 2.57, 2.8, 2.46, 3.16, 3.27], "In9–O218": [2.6, 2.44, 2.4, 2.34, 2.37, 2.26, 2.25], "In9–O250": [2.49, 2.63, 2.72, 2.79, 2.97, 2.95, 3.01], "Ga19–O76": [2.12, 2.14, 2.12, 2.17, 2.19, 2.44, 2.61], "Ga20–O218": [2.18, 2.43, 2.56, 2.63, 2.51, 2.67, 2.69], "O129–Hf159": [3.3, 3.3, 3.18, 3.0, 2.59, 2.65, 2.49], "Hf144–O195": [2.37, 2.36, 2.35, 2.43, 2.5, 2.92, 3.03], "Hf171–O182": [3.49, 3.52, 3.32, 3.13, 2.58, 2.61, 2.5], "O182–H261": [1.02, 1.11, 1.69, 1.83, 2.54, 2.48, 2.68], "O250–H261": [1.62, 1.36, 0.99, 0.98, 0.97, 0.98, 0.99]}}}, "hydrogen's_vibrations_in_r²SCAN": {"moving_atoms_with_all_others_held": ["H261"], "harmonic_modes_per_cm": {"start": [946, 1263, 2676], "top": [826, 1422, 1548], "end": [885, 1006, 3144]}, "note": "The top's unstable mode needs atoms that are held here, so it isn't among these, and the top's zero-point term keeps a mode too many.", "zero_point_energy_to_add_eV": {"barrier": {"H": -0.068, "D": -0.048}, "reverse_barrier": {"H": -0.077, "D": -0.054}, "reaction_energy": {"H": 0.009, "D": 0.007}}}, "rates": {"about": "Estimates as (kT/h) exp(−barrier/kT), with any zero-point term above, and with no entropy or tunnelling. They are for atoms that already lie as at that end, so the supply of a reactant isn't in them. A barrier under 0.15 eV has none, nor has a path with no top between its ends, or an end that is held or that lies over a dip. The isotope ratio is from the harmonic partition functions of the modes above. An error of 0.1 eV is a factor of 18 at 125 °C, and of 6 at 400 °C.", "reverse at 125 °C": {"log10_per_second": {"HSE06": 9.2, "HISS": 8.3, "r²SCAN": 9.3}, "spread_in_decades": 1.0, "rate_over_that_with_D_for_every_moving_H": 1.9}, "reverse at 400 °C": {"log10_per_second": {"HSE06": 11.0, "HISS": 10.4, "r²SCAN": 11.0}, "spread_in_decades": 0.6, "rate_over_that_with_D_for_every_moving_H": 1.4}}, "electrons_in_HSE06": {"gap of amorphous In₃GaZn₂O₈, eV": 2.26, "start": {"iao_charges": {"H261": 0.36, "O182": -0.88, "O250": -0.81}}, "top": {"iao_charges": {"H261": 0.35, "O182": -0.9, "O250": -0.8}}, "end": {"iao_charges": {"H261": 0.34, "O182": -0.95, "O250": -0.75}}}, "ends_in_HSE06": {"start": [{"atom": "H261", "bonds_angstrom": {"O182": 1.029}}, {"atom": "O182", "bonds_angstrom": {"H261": 1.029, "Zn55": 1.971, "In15": 2.143, "Hf143": 2.265}, "bond_angles_degrees": [86.4, 89.0, 103.4, 116.7, 120.9, 132.2]}, {"atom": "O250", "bonds_angstrom": {"Ga19": 1.838, "In5": 2.027}, "bond_angles_degrees": [119.2]}], "end": [{"atom": "H261", "bonds_angstrom": {"O250": 0.984}}, {"atom": "O182", "bonds_angstrom": {"Zn55": 1.98, "Hf143": 2.09, "In15": 2.104, "Hf171": 2.575}, "bond_angles_degrees": [85.8, 98.3, 108.0, 112.2, 122.2, 130.4]}, {"atom": "O250", "bonds_angstrom": {"H261": 0.984, "Ga19": 1.882, "In5": 2.161}, "bond_angles_degrees": [90.6, 110.9, 117.5]}]}, "near_atoms_in_HSE06_angstrom": {"start": {"H261": [-0.02, -0.03, 0.06], "O182": [-0.6, -0.1, 0.91], "O250": [0.39, 0.28, -1.38], "Zn55": [0.07, 1.67, 1.46], "In15": [-2.2, -0.69, -0.38], "O76": [1.94, 1.05, 0.73], "Ga19": [1.9, 1.32, -1.43], "In5": [0.41, -1.55, -2.25], "O195": [-1.23, -2.46, 0.38], "Zn41": [2.45, -0.81, 1.01], "O191": [1.88, -2.06, -0.49], "Hf143": [-0.28, -1.92, 2.22], "O218": [-1.72, -0.88, -2.36], "O84": [1.45, -0.88, 2.71], "O132": [-1.03, 2.58, -2.23], "In9": [-0.76, 0.99, -3.5], "O136": [-0.32, 1.86, 3.36], "O251": [3.37, 0.26, -1.83], "O237": [-3.71, -1.27, 0.92], "O121": [1.68, 1.54, -3.41], "O129": [-1.22, -0.89, 3.79], "O109": [-2.88, 1.98, 2.35], "Hf171": [-2.15, 0.98, 3.87], "Hf144": [-3.27, -3.25, 1.33], "Hf159": [0.46, -0.54, 6.66]}, "top, those over 0.1 Å from the start": {"O250": [0.43, 0.26, -1.28]}, "end, those over 0.1 Å from the start": {"H261": [0.99, 0.33, -0.12], "O182": [-1.02, -0.03, 1.58], "O250": [0.56, 0.36, -1.01], "In15": [-1.98, -0.5, -0.23], "O76": [1.93, 1.03, 0.95], "Ga19": [1.93, 1.47, -1.66], "In5": [0.4, -1.63, -1.84], "O195": [-0.75, -2.25, 0.15], "Zn41": [2.59, -0.83, 1.14], "O191": [2.06, -2.04, -0.41], "Hf143": [-0.21, -1.8, 2.36], "O218": [-1.44, -0.67, -2.28], "O84": [1.56, -0.87, 2.78], "In9": [-0.8, 0.99, -3.62], "O136": [-0.2, 1.91, 3.39], "O251": [3.34, 0.32, -1.94], "O237": [-3.61, -1.3, 0.83], "O121": [1.59, 1.56, -3.5], "O129": [-0.93, -0.97, 4.2], "O109": [-2.8, 2.12, 2.41], "Hf171": [-1.96, 0.94, 3.77], "Hf159": [0.36, -0.59, 6.54]}}, "run_times": ["r²SCAN relaxation in our DFT code (260 atoms): 135 s on 16 vCPUs (AMD EPYC).", "r²SCAN single point with a search for lower states in our DFT code, 4 runs (260 to 261 atoms): 209 to 279 s each on 32 vCPUs (AMD EPYC).", "sketches of the reaction's routes from a model of springs: 5 s on 2 vCPUs (AMD EPYC).", "searches for saddles and their ends with a learned potential, and not DFT (261 atoms): 33 s on one shared H100.", "r²SCAN single point in our DFT code, 2 runs (261 atoms): 107 to 146 s each on 16 vCPUs (AMD EPYC).", "r²SCAN relaxation of a reaction's end in our DFT code, 2 runs (261 atoms): 248 to 258 s each on 16 vCPUs (AMD EPYC).", "r²SCAN elastic band in our DFT code (261 atoms): 1,081 s on 32 vCPUs (AMD EPYC).", "HSE06 relaxation in our DFT code (260 atoms): 35 s on one H200.", "HSE06 single point with a search for lower states in our DFT code (260 atoms): 1,199 s on 32 vCPUs (AMD EPYC).", "HSE06 relaxation of a reaction's end in our DFT code, 2 runs (261 atoms): 31 to 38 s each on one H200.", "HSE06 elastic band in our DFT code (261 atoms): 128 s on one H200.", "HSE06 single point with a search for lower states in our DFT code, 2 runs (261 atoms): 60 to 61 s each on one H200.", "HSE06 single point with a search for lower states in our DFT code (261 atoms): 67 s on one H100.", "HISS single point with a search for lower states in our DFT code, 2 runs (261 atoms): 79 to 123 s each on one H200.", "HISS single point with a search for lower states in our DFT code (260 atoms): 1,479 s on 32 vCPUs (AMD EPYC).", "HISS single point with a search for lower states in our DFT code (261 atoms): 83 s on one H100.", "r²SCAN displacements of hydrogen in our DFT code, 3 runs (261 atoms): 317 to 457 s each on 16 vCPUs (AMD EPYC)."]}